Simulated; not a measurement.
{"formula": "YHf3Zr2N6", "space_group": "C2/m", "property": "relaxed structure and formation energy", "method": {"name": "r²SCAN", "program": "dft", "known_error": "On compounds other than oxides and halides in our tests, it missed measured formation enthalpies by 0.06 eV per atom and volumes by 1.6% on average. Its competing phases and elements may have used any of our builds. Put on one zero, their energies agreed within 0.13 meV per atom in nine of ten, but about one magnetic run in fifty ended in another state."}, "notes": ["A learned potential took the relaxation's first steps, and DFT finished it. No distortion of lower symmetry was looked for, except any that an order of spins or orbitals brings, so the crystal may be unstable against one.", "The values with spin–orbit coupling rest on a further run, with no atom moved. All the others leave it out.", "The hull is built from a list of measured and predicted phases of these elements, in the same method. Most of those were relaxed by a learned potential and then loosely by DFT, which in a few left the potential's cell as it was.", "In our tests the cohesive energies of 22 transition metals missed by 0.4 eV per atom on average, and a compound carries its elements' errors in proportion.", "The states at the Fermi level are averaged over about 0.1 eV.", "A label such as Hf1 counts that element's sites, in the structure's order.", "The formation energy is relative to hcp Y (ferromagnetic in r²SCAN, unlike the real metal; the moments lower that metal by about 40 meV per Y atom), hcp Hf, ω-Zr (lower in r²SCAN than its usual form) and N₂ molecules.", "Our list of phases has no other structure of this formula, so none was compared."], "values": {"formation_energy_eV_per_atom": -1.931, "energy_above_hull_meV_per_atom": 42, "cohesive_energy_eV_per_atom": 7.21, "band_gap_eV": 0.0, "states_at_fermi_level_per_eV_per_atom": 0.26, "unenhanced_sommerfeld_coefficient_mJ_per_K2_per_mol_of_atoms": 0.62, "density_g_per_cm3": 10.11, "volume_Å3_per_atom": 12.2, "magnetic_order": "none", "formation_energy_with_spin_orbit_eV_per_atom": -1.928, "band_gap_with_spin_orbit_eV": 0.0, "states_at_fermi_level_with_spin_orbit_per_eV_per_atom": 0.26, "dimensions_of_bonding": 3, "is_polar": false, "nearest_neighbours_Å": {"Hf–N": 2.21, "Zr–N": 2.32, "Y–N": 2.37}, "neighbours": {"Y": "6 N (2 at 2.37 and 4 at 2.38 Å), 2 Y at 3.24 Å, 6 Hf (2 at 3.27 and 4 at 3.30 Å) and 4 Zr at 3.31 Å [YN₆ octahedron, angles 86 to 94°]", "Hf1": "6 N (2 at 2.22 and 4 at 2.23 Å), 6 Hf (2 at 3.24 and 4 at 3.25 Å), 2 Y at 3.27 Å and 4 Zr at 3.30 Å [HfN₆ octahedron, angles 87 to 93°]", "Hf2": "6 N at 2.21 to 2.31 Å, 4 Zr (3 at 3.21 and 1 at 3.32 Å), 6 Hf (2 at 3.23, 2 at 3.24 and 2 at 3.25 Å) and 2 Y at 3.30 Å [HfN₆ octahedron, angles 86 to 94°]", "Zr": "6 N at 2.32 to 2.39 Å, 4 Zr (2 at 3.12 and 2 at 3.24 Å), 6 Hf (3 at 3.21, 2 at 3.30 and 1 at 3.32 Å) and 2 Y at 3.31 Å [ZrN₆ octahedron, angles 85 to 96°]", "N1": "3 Hf (1 at 2.22 and 2 at 2.24 Å) and 3 Zr (1 at 2.32 and 2 at 2.33 Å)", "N2": "3 Hf (1 at 2.21 and 2 at 2.28 Å), 1 Y at 2.37 Å and 2 Zr at 2.37 Å", "N3": "3 Hf (2 at 2.23 and 1 at 2.31 Å), 2 Y at 2.38 Å and 1 Zr at 2.39 Å"}, "lowest_mixture_of_other_formulas": [{"formula": "HfZrN2", "space_group": "P6_3/mmc", "share_of_atoms": 0.667, "formation_energy_eV_per_atom": -1.97, "structure_is_from": "Alexandria"}, {"formula": "YHfN2", "space_group": "R-3m", "share_of_atoms": 0.333, "formation_energy_eV_per_atom": -1.979, "structure_is_from": "Alexandria"}], "energy_above_that_mixture_meV_per_atom": 42}, "structure": {"cell": {"a": 14.234, "b": 3.241, "c": 6.535, "beta": 103.87}, "sites": [["Y", "2a", 0, 0, 0], ["Hf", "2c", 0, 0, 0.5], ["Hf", "4i", 0.3313, 0, 0.169], ["Zr", "4i", 0.3287, 0, 0.6589], ["N", "4i", 0.1609, 0, 0.5912], ["N", "4i", 0.1713, 0, 0.0768], ["N", "4i", 0.4982, 0, 0.2647]], "relaxed_in": "r²SCAN", "before_relaxation": {"source": "a calculated one from the Alexandria database", "space_group": "C2/m", "cell": {"a": 14.266, "b": 3.248, "c": 6.586, "beta": 103.83}, "sites": [["Y", "2a", 0, 0, 0], ["Hf", "2c", 0, 0, 0.5], ["Hf", "4i", 0.3321, 0, 0.1687], ["Zr", "4i", 0.3303, 0, 0.6609], ["N", "4i", 0.1619, 0, 0.5925], ["N", "4i", 0.1722, 0, 0.0759], ["N", "4i", 0.4978, 0, 0.2655]]}}, "notes_on_the_results": {"notes": ["Through its 6 N, Y shares edges with 2 Y, 6 Hf and 4 Zr, and corners with 6 Hf. Through its 6 N, Hf1 shares edges with 2 Y, 6 Hf and 4 Zr, and corners with 4 Y and 2 Zr. Through its 6 N, Hf2 shares edges with 2 Y, 6 Hf and 4 Zr, and corners with 1 Y and 5 Zr. Through its 6 N, Zr shares edges with 2 Y, 6 Hf and 4 Zr, and corners with 6 Hf.", "No lower state came from starting with parallel or opposed spins."]}, "run_times": {"relaxation_and_ground_state": ["The learned potential PET-MAD, first guess at the structure, which DFT may not use (12 atoms): 12 s on 4 vCPUs (Intel Xeon).", "r²SCAN single point, 3 runs (12 atoms): from 19 s (240 k-points, light settings) to 27 s (288 k-points, light settings) on 4 vCPUs (Intel Xeon), summing to 68 s.", "r²SCAN single point, 9 runs: from 8 s (12 atoms, 240 k-points, spin-polarised, light settings) to 42 s (24 atoms, 120 k-points, spin-polarised, light settings) on 16 vCPUs (Intel Xeon), summing to 2.6 min.", "r²SCAN relaxation, 2 runs (12 atoms): 13 s (288 k-points, 6 steps) and 24 s (600 k-points, 4 steps) on 16 vCPUs (Intel Xeon).", "r²SCAN single point with band energies (12 atoms, 288 k-points, bands at 404 k-points): 24 s on 16 vCPUs (Intel Xeon).", "r²SCAN single point with density of states (12 atoms, 135 k-points, 1,080-point k-mesh for the density of states): 6 s on 16 vCPUs (AMD EPYC).", "r²SCAN+SOC single point with density of states (12 atoms, 135 k-points, 1,080-point k-mesh for the density of states): 32 s on 16 vCPUs (Intel Xeon).", "Together these used 74 vCPU-minutes."]}}